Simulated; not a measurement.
{"formula": "BaSr3O4", "space_group": "Pm-3m", "property": "lattice thermal conductivity", "of": {"temperature_K": 600}, "method": {"name": "the phonons' Boltzmann equation with three-phonon, four-phonon and isotope scattering, and wave-like tunnelling between branches, on forces from r²SCAN", "program": "The DFT code, phono3py 4.13 and FourPhonon 1.3, with our own scripts for the force constants", "known_error": "In our tests near 300 K, some in PBEsol, crystals that were too anharmonic for this method or had imaginary modes came out at 0.3 to 4 times the measured value."}, "notes": ["Ba and Sr are ordered here on sites with like surroundings, over which a real sample may mix them at random. The conductivity is the ordered model's. Scattering by disorder is left out, so the disordered alloy's may be several times lower, above all where it mixes unlike masses.", "An element's sites are numbered in the order in which the structure lists them.", "Wavevectors q are in the reciprocal axes of the conventional cell.", "The remaining notes are on the crystal's structure and ground state.", "The gap in r²SCAN is typically 20 to 30% too narrow, by our tests."], "caution": "Some of these results are doubtful; see the notes after them.", "values": {"conductivity_W_per_m_K": null}, "structure": {"cell": {"a": 5.272}, "sites": [["Ba", "1a", 0, 0, 0], ["Sr", "3c", 0, 0.5, 0.5], ["O", "1b", 0.5, 0.5, 0.5], ["O", "3d", 0.5, 0, 0]], "relaxed_in": "r²SCAN", "starting_structure": "a calculated one from the Materials Project"}, "ground_state": {"method": "r²SCAN", "program": "dft", "energy_above_hull_meV_per_atom": 43, "magnetic_order": "none"}, "notes_on_the_results": {"notes": ["The conductivity isn't settled, since at 600 K the calculated widths of its phonons are on average 15.0% of their frequencies, counting none as over 100%, and we trust this perturbation theory only up to 8%. Without four-phonon scattering, whose calculated rates are unsure once they are so high, the mean width would be 8.1%. The fitted force constants give no imaginary phonon.", "The solution itself came to 1.97 W/(m K), as a mean over directions. That and the figures below may be far off, and count as no values. In our tests, crystals that were too anharmonic mostly came out at 0.4 to 0.9 times their measured conductivities, but CuI at 4 times. The force constants were fitted to the forces in 62 randomly displaced supercells, with Born charges found by perturbation theory with r²SCAN.", "The heat capacity is 2.21 MJ/(m³ K). In displacements as large as classical thermal motion's, the cubic forces are 23% of the harmonic ones. The strongest bonds set that figure, which says little of a loosely held atom. Over all the modes, most of which carry little heat, the phonons' widths are on average 15.0% of their frequencies, and would be 8.1% without four-phonon scattering. Four-phonon collisions make 25% of the scattering of those that carry the heat.", "Half of the heat is carried by phonons below 49 cm⁻¹, and nine tenths below 189, in a spectrum that reaches 479. Half is carried by free paths of over 11 nm, in modes that hold 0.54% of the heat capacity. Half is carried by phonons that are faster than 2.9 km/s, and half by those that live longer than 3.8 ps. These medians follow whichever modes still carry the heat, so more scattering can raise them.", "By frequency, in steps of 50 cm⁻¹ from zero, the shares of the heat are 50, 23, 9, 9, 1, 1 and 6%, with 2% above 350. By branch, counted from the lowest at each wavevector, the first 6 carry 34, 23, 14, 1, 2 and 2%, and the other 18 together 23%.", "These are the 8 modes with the largest shares of the heat on this mesh of 1,331 wavevectors, each with its number of equivalent wavevectors, its frequency, speed and lifetime, and their joint share: branch 2 at q = (1/11, 0, 0), ×6, 17 cm⁻¹, 2.9 km/s, 85 ps, 10.4%; branch 1 at q = (1/11, 0, 0), ×6, 17 cm⁻¹, 2.9 km/s, 85 ps, 10.4%; branch 1 at q = (1/11, 1/11, 0), ×12, 24 cm⁻¹, 2.9 km/s, 42 ps, 8.8%; branch 1 at q = (2/11, 1/11, 0), ×24, 37 cm⁻¹, 2.7 km/s, 15 ps, 4.4%; branch 3 at q = (1/11, 1/11, 0), ×12, 43 cm⁻¹, 5.2 km/s, 5.4 ps, 3.7%; branch 3 at q = (1/11, 0, 0), ×6, 32 cm⁻¹, 5.4 km/s, 5.3 ps, 2.3%; branch 3 at q = (1/11, 1/11, 1/11), ×8, 53 cm⁻¹, 5.2 km/s, 5.4 ps, 2.2%; branch 1 at q = (3/11, 1/11, 0), ×24, 50 cm⁻¹, 2.4 km/s, 7.6 ps, 1.6%. The modes nearest Γ also stand for the longer waves that the mesh misses, so their shares, and those of the lowest frequencies, depend on the mesh. The four-phonon rates are sampled at random, so the lifetime and share of a mode that is scattered mostly that way can be far off.", "It would be 34% higher without four-phonon scattering, the same with one isotope of each element, and 1% lower by relaxation times, which treat every collision as resisting the flow. Tunnelling between modes gives 19% of it, or 0.38 W/(m K), which is left out of the shares of the heat above. Our own correction for the longest sound waves, which phono3py's mesh samples poorly, gives 12% of the conductivity. In grains of 100 nm, whose walls scatter every phonon, it is 1.51 W/(m K), or 77% as much. That includes 0.38 W/(m K) of tunnelling, which was calculated again with the walls' scattering added to the modes' widths. Of the heat in those grains, tunnelling aside, half is carried below 74 cm⁻¹ and nine tenths below 302, and the lowest three branches carry 60%. Tunnelling isn't calculated again for the mean values without four-phonon scattering and with one isotope of each element, but is held at 0.38 W/(m K).", "By the fitted force constants, the lowest optical mode at Γ is 85 cm⁻¹, with 43% of its kinetic energy on Ba, 33% on Sr and 24% on O (18% on O2); and the lowest mode of the waves that double the cell, at X, is 70 cm⁻¹, moving the atoms mostly across the wavevector, with 66% of its kinetic energy on Ba and 29% on Sr. A mode can be low because its atoms are heavy, so these shares needn't show which atom is held most loosely.", "At 600 K its phonons are strongly damped. Heat then also shifts their frequencies, which is left out, and can change the value by a third or more.", "A separate calculation of its harmonic spectrum, by frozen waves, found no imaginary mode at its own wavevectors.", "The remaining notes are on the crystal's structure and ground state.", "Another structure of this formula, one from Alexandria in space group Cmmm, lies 17 meV per atom below the crystal."]}, "run_times": {"this_property": ["Drawing of randomly displaced supercells: 1 s on 4 vCPUs (Intel Xeon).", "r²SCAN single point, 65 runs: from 6 s (24 atoms, 2×2×2 k-mesh) to 46 s (32 atoms, 2×2×2 k-mesh) on 4 vCPUs, summing to 16 min.", "r²SCAN single point (40 atoms, 12 k-points): 13 s on 16 vCPUs (AMD EPYC).", "r²SCAN DFPT permittivity and Born charges with their ground state (8 atoms, 5×5×5 k-mesh, further k-points of its own for the field's response): 15 s on 4 vCPUs (Intel Xeon Platinum 8259CL).", "phono3py and FourPhonon, phonon Boltzmann transport with three-phonon scattering and randomly sampled four-phonon processes, after a fit of force constants to given forces (8 atoms, 1,331 three-phonon q-points): 79 s on 16 vCPUs (Intel Xeon).", "Together these used 91 vCPU-minutes."]}}